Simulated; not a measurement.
{"formula": "BaPd3Si2", "space_group": "P6/mmm", "property": "orbital make-up of the electronic states", "method": {"name": "r²SCAN, with Löwdin's projections of the states", "program": "our DFT code", "known_error": "In our tests on 61 crystals, our DFT code and VASP agreed within 0.05 eV on a centre and 1 point on a share nine times in ten, but another choice of orbitals often changes a share by 10 to 60% of itself, and typically moves a centre by 0.1 eV, or by 0.3 for an early metal's d and 0.7 for a metal's p."}, "notes": ["Our DFT code projects the states on free atoms' orbitals, made orthogonal by Löwdin's method, and our own script averages over energy, so counts and shares are approximate.", "A shell's centre is the mean energy of the middle 80% of its filled states, over all its element's atoms, and its marks are the means around their 10% and 90% points. Its count includes its share of the bonds, so a formally empty shell has one too.", "Energies are from the Fermi level, and states are counted down to −12 eV, or −17 for Ba 5p and Si 3p. A shell may have gaps between its marks, so its centre is a mean and needn't be a level. Weight in a distant band can pull a mark far out, and the centre too.", "Densities of states are of both spins, and are converged to about 5%, except beside narrow peaks and in dips. Those at the Fermi level are averaged over about 0.1 eV, so beside a steep edge they take in its tail.", "The rest of the states lies in shells that aren't named, such as most elements' outer s, or in no orbital, as between the atoms. Most metals' empty p shells aren't projected on, so their neighbours' counts and shares take in part of that weight.", "The empty d shell of Ba is projected on for the shares, and not for the counts.", "The d shell of Ba is wide enough to take in part of the neighbours' states, so its weight at the Fermi level can be too high.", "These states are calculated without spin–orbit coupling, which would split Ba 5p."], "structure": {"cell": {"a": 6.069, "c": 3.537}, "sites": [["Ba", "1a", 0, 0, 0], ["Pd", "3g", 0.5, 0, 0.5], ["Si", "2c", "1/3", "2/3", 0]], "relaxed_in": "r²SCAN", "starting_structure": "a calculated one from the Alexandria database"}, "values": {"filled_shells": {"Ba 5p": {"electrons_per_atom": 6.0, "centre_eV": -13.9, "lower_mark_eV": -14.6, "upper_mark_eV": -12.6}, "Pd 4d": {"electrons_per_atom": 9.3, "centre_eV": -3.83, "lower_mark_eV": -5.6, "upper_mark_eV": -2.3}, "Si 3p": {"electrons_per_atom": 3.0, "centre_eV": -3.71, "lower_mark_eV": -6.4, "upper_mark_eV": -0.6}}, "states_at_the_fermi_level_per_eV_per_atom": 0.59, "mean_states_per_eV_per_atom_in_ranges_from_the_fermi_level": {"−1.5 to 0 eV": 0.38, "−0.3 to 0 eV": 0.47, "0 to 0.3 eV": 0.65, "0 to 1.5 eV": 0.46}, "shares_at_the_fermi_level_percent": {"Ba 5d": 33, "Si 3p": 28, "Pd 4d": 22, "the rest": 18}, "states_at_the_fermi_level_per_eV_per_atom_of_its_element": {"Ba 5d": 1.16, "Pd 4d": 0.26, "Si 3p": 0.51}}, "ground_state": {"method": "r²SCAN", "program": "our DFT code", "energy_above_hull_meV_per_atom": 88, "magnetic_order": "none"}, "notes_on_the_results": {"notes": ["Within 1.5 eV of the Fermi level the density of states, per eV and atom and averaged over about 0.1 eV, is highest (0.66) at +0.15 eV. It stays above half of that from −0.28 to +1.23 eV. Within 1.5 eV of the Fermi level it is lowest (0.25) at −1.05 eV."]}, "run_times": {"this_property": ["Our DFT code, r²SCAN single point with density of states, 2 runs (6 atoms, 490 k-points, 3,211-point k-mesh for the density of states): 37 s each on 4 vCPUs (Intel Xeon).", "Of these, the runs added for the analysis of the shells (methods run: r²SCAN) used 2.5 vCPU-minutes.", "Of these, the runs added for the analysis of the Fermi level (methods run: r²SCAN) used 2.5 vCPU-minutes.", "A calculation may also rest on runs that weren't added for it."]}}